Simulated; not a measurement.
{"material": "amorphous Si₅₅H₃₇N₈ at 2.264 g/cm³", "nominal_atomic_percent": {"H": 37.0, "N": 8.0, "Si": 55.0}, "how_its_cells_were_made": "Learned potentials (NEPs) cooled 6 melts of about 137 atoms (starting temperature 2000 to 3000 K) at 4.7 to 25 K/ps, at the stated density. Of several coolings of each, the amorphous one of lowest energy was annealed by the learned potential PET-MAD. The amorphous ones were 6 from NEP89. VASP, in r²SCAN+rVV10 without spin, then relaxed each glass's atoms at 0 K. Springs hindered gas molecules from forming while it was hot. The density is an input. So fast a quench leaves far more dangling bonds than a real film has, and the composition may really crystallise or unmix.", "cells": 6, "density": {"method": "It's an input.", "g_per_cm3": 2.26}, "pressure": {"method": "The static pressure at that density, in r²SCAN+rVV10 by our DFT code.", "known_error": "It was within 1.5 GPa of VASP's in 19 films. It depends on the quench, and isn't a prediction of a deposited film's stress.", "gpa": 7.1}, "thermal_conductivity": {"method": "Calculated by the harmonic theory of Allen and Feldman, in r²SCAN+rVV10 without spin, by our plane-wave PAW DFT code. That relaxed each cell's atoms again at its volume, to 0.003 eV/Å, and found its force constants by perturbation theory, at 500 eV and the k-point (¼, ¼, ¼). They were interpolated to 4×4×4 wavevectors, with the long-ranged forces of the Born charges. Those forces are left out in cells 2 and 6, and the levels there are smeared by 0.05 eV. A mode's diffusivity sums its couplings to the others by the heat flux, and we gave that sum's delta function a Gaussian's standard deviation of 1.2 meV, which is four spacings of the lower half of the modes. The modes have Bose–Einstein statistics, and the structure is frozen at every temperature. Anharmonicity, the long free paths of sound waves, any electrons' heat and a film's interfaces are left out.", "known_error": "It failed its check, and can read far too low. For 17 films of silicon nitride, silicon and carbon at room temperature, it gave a median 0.7 of the measured value, and 0.4 to 1.0 for eight in ten. It told them apart no better than one constant does. Hydrogenated silicon came out at a third of the measured value, and a bulk diamond-like carbon at under a tenth. Three carbon films read 0.8 to 1.5 at room temperature, and 0.4 to 0.9 at 100 K.", "numerical_tests": "In tests on ten networks' cells, more k-points moved the value at 300 K by 1% or less, and the Born charges' forces by up to 3%. Twice the atoms raised silicon's by 11%. VASP's force constants, with our own sum, agreed within about 1% in one cell.", "cautions": ["Some of these results are doubtful; see the notes after them."], "at_300_k_w_per_m_k": 0.599, "its_standard_error_over_the_cells": 0.01, "by_cell_at_300_k_w_per_m_k": {"1": 0.652, "2": 0.606, "3": 0.578, "4": 0.565, "5": 0.625, "6": 0.569}, "thermal_diffusivity_at_300_k_mm2_per_s": 0.309, "by_temperature_w_per_m_k": {"100 K": 0.349, "150 K": 0.454, "200 K": 0.522, "250 K": 0.567, "300 K": 0.599, "400 K": 0.638, "500 K": 0.659, "600 K": 0.673}, "notes_on_the_results": {"cautions": ["In cells 1, 2 and 5, halving or doubling the Gaussian changes the value at 100 K by 10 to 14%.", "Cell 6: Its response to a field was very uneven, or off by over 10% by the program's estimate, so it was run again without the field."]}}, "minimum_thermal_conductivity": {"method": "Cahill and Pohl's formula, for comparison, with the speeds of sound from Voigt's averages of VASP's r²SCAN+rVV10 elastic constants. For those a learned potential proposed how the ions follow a strain.", "known_error": "For 17 films, the value at 300 K was a median 0.75 of the measured one, and 0.55 to 1.5 for eight in ten. It told them apart no better than one constant does.", "longitudinal_and_transverse_speeds_km_per_s": [7.37, 4.04], "at_300_k_w_per_m_k": 1.3, "at_high_temperature_w_per_m_k": 1.6}, "thermodynamics": {"method": "Our harmonic sums over the same r²SCAN+rVV10 modes of our DFT code, at constant volume.", "known_error": "They weren't checked against measurements. They leave out anharmonicity, expansion, the glass transition and the configurational entropy.", "heat_capacity_j_per_g_k": {"100 K": 0.3, "150 K": 0.475, "200 K": 0.629, "250 K": 0.756, "300 K": 0.857, "400 K": 1.0, "500 K": 1.1, "600 K": 1.16}, "vibrational_entropy_at_300_k_j_per_k_and_mole_of_atoms": 13.5, "zero_point_energy_mev_per_atom": 127.0}, "vibrations": {"method": "Our sums over the same harmonic r²SCAN+rVV10 modes and Allen–Feldman diffusivities of our DFT code, with the cells pooled. A participation ratio is 1 where all atoms share a mode's energy equally.", "known_error": "They weren't checked against measurements. In four cells of various glasses, VASP's wavenumbers agreed within about 5 cm⁻¹ (root mean square). So small a cell describes the lowest band poorly, and overstates a localised mode's participation ratio.", "columns": ["per cent of the modes", "their mean diffusivity in mm²/s", "per cent of the conductivity at 300 K", "their mean participation ratio at Γ", "per cent of the infrared intensity at Γ, by the Born charges of cells 1, 3, 4 and 5"], "by_wavenumber_per_cm": {"0 to 200": [19.5, 0.584, 61.3, 0.33, 1.2], "200 to 400": [17.6, 0.285, 23.8, 0.29, 3.6], "400 to 600": [25.0, 0.13, 11.7, 0.23, 11.8], "600 to 800": [13.5, 0.074, 2.4, 0.1, 28.0], "800 to 1000": [9.9, 0.052, 0.8, 0.09, 28.5], "1000 to 1200": [2.1, 0.02, 0.0, 0.04, 4.8], "1200 to 1400": [0.1, 0.001, 0.0, 0.01, 0.0], "1400 to 1600": [0.1, 0.0, 0.0, 0.01, 0.1], "1800 to 2000": [0.2, 0.003, 0.0, 0.01, 1.5], "2000 to 2200": [5.8, 0.004, 0.0, 0.01, 12.3], "2200 to 2400": [5.8, 0.006, 0.0, 0.02, 7.7], "3200 to 3400": [0.1, 0.0, 0.0, 0.01, 0.2], "3400 to 3600": [0.2, 0.0, 0.0, 0.01, 0.3]}}, "dielectric_response": {"method": "Perturbation theory in r²SCAN+rVV10 by our DFT code, on a shifted 2×2×2 mesh, with the ions' part from the harmonic modes at Γ. One soft mode can dominate that part in a cell, so these are medians over cells 1, 3, 4 and 5.", "known_error": "These weren't checked against measurements, and defect levels in a quenched cell's gap can inflate them. In 16 cells the electronic constant was a median 7% above that of a method in VASP, and the static one 11%. In cell 5, the program warned that the k-points may be too few for this response.", "electronic_dielectric_constant": 10.9, "static_dielectric_constant": 13.7, "mean_born_charges_e": {"H": -0.57, "N": -3.04, "Si": 0.83}}, "run_times": ["r²SCAN+rVV10 relaxation, perturbation theory with a field and Allen–Feldman sums in our DFT code, 5 runs (134 to 138 atoms): 1,735 to 2,022 s each on 16 vCPUs (AMD EPYC).", "r²SCAN+rVV10 relaxation, perturbation theory and Allen–Feldman sums in our DFT code, 2 runs (137 to 138 atoms): 1,565 to 1,814 s each on 16 vCPUs (AMD EPYC)."]}